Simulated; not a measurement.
{"formula": "Pd3CuBe2", "space_group": "P4/mmm", "property": "relaxed structure and formation energy", "method": {"name": "r²SCAN", "program": "dft", "known_error": "On alloys and other crystals with few anions or none in our tests, it missed measured formation enthalpies by 0.05 eV per atom and volumes by 1.5% on average. Its competing phases and elements may have used any of our builds. Put on one zero, their energies agreed within 0.13 meV per atom in nine of ten, but about one magnetic run in fifty ended in another state."}, "notes": ["A learned potential took the relaxation's first steps, and DFT finished it. No distortion of lower symmetry was looked for, except any that an order of spins or orbitals brings, so the crystal may be unstable against one.", "The hull is built from a list of measured and predicted phases of these elements, in the same method. Most of those were relaxed by a learned potential and then loosely by DFT, which in a few left the potential's cell as it was.", "In our tests the cohesive energies of 22 transition metals missed by 0.4 eV per atom on average, and a compound carries its elements' errors in proportion.", "The states at the Fermi level are averaged over about 0.1 eV.", "A label such as Pd1 counts that element's sites, in the structure's order.", "The formation energy is relative to fcc Pd (ferromagnetic in r²SCAN, unlike the real metal; the moments lower that metal by about 10 meV per Pd atom), fcc Cu and hcp Be.", "Our list of phases has no other structure of this formula, so none was compared."], "structure": {"cell": {"a": 2.793, "c": 9.085}, "sites": [["Pd", "1a", 0, 0, 0], ["Pd", "2g", 0, 0, 0.3084], ["Cu", "1d", 0.5, 0.5, 0.5], ["Be", "2h", 0.5, 0.5, 0.1618]], "relaxed_in": "r²SCAN", "before_relaxation": {"source": "a calculated one from the Open Quantum Materials Database", "space_group": "P4/mmm", "cell": {"a": 2.803, "c": 9.256}, "sites": [["Pd", "1a", 0, 0, 0], ["Pd", "2g", 0, 0, 0.3058], ["Cu", "1d", 0.5, 0.5, 0.5], ["Be", "2h", 0.5, 0.5, 0.16]]}}, "values": {"formation_energy_eV_per_atom": -0.469, "energy_above_hull_meV_per_atom": 0, "cohesive_energy_eV_per_atom": 4.43, "band_gap_eV": 0.0, "states_at_fermi_level_per_eV_per_atom": 0.23, "unenhanced_sommerfeld_coefficient_mJ_per_K2_per_mol_of_atoms": 0.54, "density_g_per_cm3": 9.39, "volume_Å3_per_atom": 11.81, "magnetic_order": "none", "dimensions_of_bonding": 3, "is_polar": false, "nearest_neighbours_Å": {"Pd–Be": 2.38, "Pd–Cu": 2.63}, "neighbours": {"Pd1": "8 Be at 2.46 Å and 6 Pd (4 at 2.79 and 2 at 2.80 Å)", "Pd2": "4 Be at 2.38 Å, 4 Cu at 2.63 Å and 5 Pd (4 at 2.79 and 1 at 2.80 Å)", "Cu": "8 Pd at 2.63 Å and 4 Cu at 2.79 Å", "Be": "8 Pd (4 at 2.38 and 4 at 2.46 Å) and 4 Be at 2.79 Å"}, "shortest_distances_of_other_pairs_Å": {"Cu–Be": 3.07}, "lowest_mixture_of_other_formulas": [{"formula": "Pd4CuBe3", "space_group": "P4/mmm", "share_of_atoms": 0.667, "formation_energy_eV_per_atom": -0.499, "structure_is_by_analogy": true}, {"formula": "Pd2CuBe", "space_group": "P4/mmm", "share_of_atoms": 0.333, "formation_energy_eV_per_atom": -0.401, "structure_is_from": "OQMD"}], "energy_above_that_mixture_meV_per_atom": -3}, "notes_on_the_results": {"notes": ["The relaxed crystal is itself among the listed phases, one from OQMD.", "No lower state came from starting with parallel spins."]}, "run_times": {"relaxation_and_ground_state": ["The learned potential PET-MAD, first guess at the structure, which DFT may not use (6 atoms): 18 s on 4 vCPUs (Intel Xeon).", "r²SCAN single point, 5 runs (6 atoms): from 6 s (486 k-points, light settings) to 14 s (1,296 k-points) on 4 vCPUs (Intel Xeon), summing to 47 s.", "r²SCAN relaxation (6 atoms, 512 k-points, 8 steps): 15 s on 4 vCPUs (Intel Xeon).", "r²SCAN single point with band energies (6 atoms, 588 k-points, bands at 288 k-points): 17 s on 4 vCPUs (Intel Xeon).", "Together these used 6.5 vCPU-minutes."]}}